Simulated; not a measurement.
{"formula": "Ca2V2O7(O2)", "space_group": "C2/c", "property": "band gap", "method": {"name": "HSE06, without phonons or spin–orbit coupling", "program": "dft", "known_error": "We have no test on such magnets, and in our tests on 44 magnetic insulators of 3d metals HSE06 missed the measured gap by 0.7 eV on average."}, "notes": ["Coordinates of k are in the reciprocal axes of the conventional cell.", "The remaining notes are on the crystal's structure and ground state.", "r²SCAN can choose the wrong magnetic order, or give one to a crystal that really has none."], "caution": "The crystal's structure or ground state is in some doubt; see the notes after the results.", "structure": {"cell": {"a": 15.507, "b": 6.539, "c": 8.465, "beta": 114.43}, "sites": [["Ca", "8f", 0.2262, 0.0899, 0.298], ["V", "8f", 0.1206, 0.3845, 0.8524], ["O", "4e", 0, 0.5373, 0.25], ["O", "8f", 0.0368, 0.0988, 0.314], ["O", "8f", 0.1459, 0.2813, 0.0459], ["O", "8f", 0.1484, 0.2214, 0.7256], ["O", "8f", 0.2002, 0.4194, 0.3922]], "relaxed_in": "r²SCAN", "starting_structure": "a calculated one from the Alexandria database"}, "values": {"band_gap_eV": 4.1, "gap_type": "indirect, but nearly direct", "valence_top_at": "zone-boundary point k = (1, 0, 0)", "conduction_bottom_at": "Γ", "least_direct_gap_eV": 4.12, "least_direct_gap_at": "zone-boundary point k = (1, 0, 0)", "sizes_of_the_largest_moments_within_atomic_spheres_μB": {"O": 0.56}}, "ground_state": {"method": "r²SCAN", "program": "dft", "energy_above_hull_meV_per_atom": 33, "band_gap_eV": 2.61, "magnetic_order": "antiferromagnetic", "kind_of_order_is_decided_in_this_method": false}, "notes_on_the_results": {"notes": ["The remaining notes are on the crystal's structure and ground state.", "The magnetic order is undecided, since the lowest states are too close to rank with confidence.", "The gap depends on the order: in r²SCAN and on the same k-points, another state, with a net moment of 2.0 μB per formula unit, has a gap that is 0.05 eV narrower."]}, "run_times": {"this_property": ["HSE06 single point with band energies (26 atoms, 30 k-points, bands at 2 k-points, spin-polarised): 2.2 min on 16 vCPUs (AMD EPYC)."]}}